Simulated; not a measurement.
{"formula": "C5N5S3Cl", "space_group": "P2_1/c", "property": "electric field gradients and quadrupole couplings", "method": {"name": "r²SCAN+rVV10", "program": "dft", "known_error": "In our tests on 74 crystals, 83 quadrupole couplings of various elements lay typically 10% from the measured ones, and within 25% four times in five, though small ones can be far off."}, "notes": ["The gradients are for atoms at rest. Vzz is the tensor's principal value of largest size. A coupling is the size of eQVzz/h, for the isotope's tabulated quadrupole moment Q (Stone, IAEA, INDC(NDS)-0833, 2021). A site's number counts its element's sites in the structure's order."], "caution": "Some of these results are doubtful; see the notes after them.", "structure": {"cell": {"a": 10.795, "b": 6.05, "c": 13.628, "beta": 89.86}, "sites": [["C", "4e", 0.1929, 0.019, 0.2924], ["C", "4e", 0.2036, 0.5401, 0.4434], ["C", "4e", 0.2093, 0.2088, 0.3509], ["C", "4e", 0.2357, 0.0136, 0.6038], ["C", "4e", 0.2616, 0.6826, 0.0465], ["N", "4e", 0.1797, 0.6382, 0.7453], ["N", "4e", 0.1761, 0.7261, 0.4916], ["N", "4e", 0.3125, 0.0625, 0.946], ["N", "4e", 0.3191, 0.106, 0.6575], ["N", "4e", 0.3158, 0.2487, 0.8942], ["S", "4e", 0.0953, 0.097, 0.8711], ["S", "4e", 0.4138, 0.7286, 0.5614], ["S", "4e", 0.4549, 0.5111, 0.1562], ["Cl", "4e", 0.0888, 0.1198, 0.6002]], "relaxed_in": "r²SCAN+rVV10", "starting_structure": "a measured one from the Crystallography Open Database"}, "values": {"sites": {"C1": {"Vzz_1e21_V_per_m2": -3.1, "asymmetry": 0.02}, "C2": {"Vzz_1e21_V_per_m2": -1.67, "asymmetry": 0.16}, "C3": {"Vzz_1e21_V_per_m2": 0.98, "asymmetry": 0.04}, "C4": {"Vzz_1e21_V_per_m2": -1.74, "asymmetry": 0.99}, "C5": {"Vzz_1e21_V_per_m2": -1.96, "asymmetry": 0.41}, "N1": {"Vzz_1e21_V_per_m2": -8.4, "asymmetry": 0.23, "isotope": "14N", "quadrupole_coupling_size_MHz": 4.15, "highest_NQR_line_MHz": 3.35}, "N2": {"Vzz_1e21_V_per_m2": -7.15, "asymmetry": 0.6, "isotope": "14N", "quadrupole_coupling_size_MHz": 3.53, "highest_NQR_line_MHz": 3.18}, "N3": {"Vzz_1e21_V_per_m2": -7.75, "asymmetry": 0.69, "isotope": "14N", "quadrupole_coupling_size_MHz": 3.83, "highest_NQR_line_MHz": 3.53}, "N4": {"Vzz_1e21_V_per_m2": -8.22, "asymmetry": 0.16, "isotope": "14N", "quadrupole_coupling_size_MHz": 4.06, "highest_NQR_line_MHz": 3.21}, "N5": {"Vzz_1e21_V_per_m2": -9.03, "asymmetry": 0.27, "isotope": "14N", "quadrupole_coupling_size_MHz": 4.46, "highest_NQR_line_MHz": 3.65}, "S1": {"Vzz_1e21_V_per_m2": 15.3, "asymmetry": 0.68, "isotope": "33S", "quadrupole_coupling_size_MHz": 25.6, "highest_NQR_line_MHz": 13.8}, "S2": {"Vzz_1e21_V_per_m2": 17.7, "asymmetry": 0.84, "isotope": "33S", "quadrupole_coupling_size_MHz": 29.8, "highest_NQR_line_MHz": 16.5}, "S3": {"Vzz_1e21_V_per_m2": 22.7, "asymmetry": 0.98, "isotope": "33S", "quadrupole_coupling_size_MHz": 38.1, "highest_NQR_line_MHz": 21.9}, "Cl": {"Vzz_1e21_V_per_m2": 36.4, "asymmetry": 0.19, "Vzz_axis": "towards a neighbouring C", "isotope": "35Cl", "quadrupole_coupling_size_MHz": 71.9, "highest_NQR_line_MHz": 36.2}}}, "ground_state": {"method": "r²SCAN+rVV10", "program": "dft", "energy_above_hull_meV_per_atom": 357, "magnetic_order": "none"}, "notes_on_the_results": {"notes": ["By Löwdin's projections, Cl's p orbital along the axis of Vzz holds 1.24 electrons, and the two across it 1.92 each on average. These counts move charge from anions to cations, so they compare only between sites with like neighbours, and to about 0.03 electron. In our tests such counts followed large changes of a gradient, but not always those of about 10%.", "Where the asymmetry is near 1, Vzz's sign and axis say little.", "The remaining notes are on the crystal's structure and ground state.", "In our tests on crystals of molecules, so narrow a gap in r²SCAN+rVV10 was typically 25 to 40% narrower than HSE06's, which may itself be too narrow."]}, "run_times": {"this_property": ["r²SCAN+rVV10 single point with electric field gradients (56 atoms, 48 k-points): 29 s on 16 vCPUs (AMD EPYC).", "r²SCAN+rVV10 single point (56 atoms, 48 k-points): 90 s on 16 vCPUs (Intel Xeon).", "Together these used 32 vCPU-minutes."]}}